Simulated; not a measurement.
{"formula": "Ca3Mg2Al7", "space_group": "R-3m", "property": "Bader charges", "method": {"name": "r²SCAN, with Bader's analysis of the density", "program": "our DFT code", "known_error": "In our tests on over 100 crystals, our DFT code's and VASP's mean charges of an element differed by 0.01 e in the median, and by about 0.3 e at most, in perchlorates, where our DFT code's match a calculation with all the electrons."}, "notes": ["Sites are numbered by element in the order of the structure's list, and are given only where an element's atoms differ by 0.05 e or more.", "A Bader charge is not an oxidation state: in a salt it's usually smaller, and in an alloy it also counts how the atoms share the space.", "Our own script averages the atoms' charges, and gives any maximum of the density on a bond between two like atoms of a non-metal or metalloid to those atoms.", "Electrons between the atoms, as in an electride, count as an atom's unless the density has a maximum there."], "structure": {"cell": {"a": 5.705, "c": 27.305}, "sites": [["Ca", "3a", 0, 0, 0], ["Ca", "6c", 0, 0, 0.1421], ["Mg", "6c", 0, 0, 0.3347], ["Al", "3b", 0, 0, 0.5], ["Al", "18h", 0.1638, 0.8362, 0.2476]], "relaxed_in": "r²SCAN", "starting_structure": "a calculated one from the Alexandria database"}, "values": {"mean_charges_e": {"Ca": 1.29, "Mg": 1.37, "Al": -0.95}, "charges_of_unlike_sites_e": {"Al1": -0.27, "Al2": -1.06}, "mean_basin_volumes_Å3": {"Ca": 15.2, "Mg": 7.9, "Al": 27.9}}, "ground_state": {"method": "r²SCAN", "program": "our DFT code", "energy_above_hull_meV_per_atom": 22, "magnetic_order": "none"}, "run_times": {"this_property": ["Our DFT code, r²SCAN single point with Bader charges (12 atoms, 392 k-points): 22 s on 4 vCPUs (AMD EPYC)."]}}